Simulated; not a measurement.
{"formula": "RuP4", "space_group": "P-1", "property": "relaxed structure and ground state", "method": {"name": "B3LYP", "program": "dft", "in_general": "The crystal is relaxed with density functional theory in a plane-wave PAW code, using B3LYP, a hybrid functional that was fitted to molecules, with a fifth of exact exchange, with spin. DFT starts from a learned potential's guess (PET-MAD or PET-OMat) where that lies near the starting structure, and from the starting structure too where the guess goes far. A few collinear magnetic orders are tried wherever a moment survives, and the relaxation keeps the starting symmetry unless such an order lowers it. All this is at 0 K, for perfectly ordered crystals, without zero-point energy, spin–orbit coupling, a Hubbard U or long-range dispersion forces. Here r²SCAN relaxes each crystal first and searches its magnetic orders. B3LYP then relaxes it again on a coarser k-mesh, and its energy is corrected to the usual mesh by the change that r²SCAN shows between the two. In HSE06, where we tested it, that leaves an error of about 2 meV per atom in an insulator, and up to 20 in a metal. Where both functionals give a crystal no moments and a gap of over 0.15 eV, and r²SCAN shows that the coarser mesh displaces its structure, that is corrected in the same way."}, "structure": {"cell": {"a": 4.786, "b": 7.254, "c": 7.632, "alpha": 111.07, "beta": 90.37, "gamma": 100.5}, "sites": [["Ru", "1a", 0, 0, 0], ["Ru", "2i", 0.0575, 0.626, 0.3296], ["P", "2i", 0.182, 0.1614, 0.7851], ["P", "2i", 0.2084, 0.7043, 0.8757], ["P", "2i", 0.2743, 0.4281, 0.4503], ["P", "2i", 0.3427, 0.9152, 0.5637], ["P", "2i", 0.3919, 0.1712, 0.2334], ["P", "2i", 0.4028, 0.6319, 0.0973]], "relaxed_in": "B3LYP", "starting_structure": "a measured one from the Crystallography Open Database", "before_relaxation": {"space_group": "P-1", "cell": {"a": 4.713, "b": 7.145, "c": 7.519, "alpha": 111.08, "beta": 90.35, "gamma": 100.48}, "sites": [["Ru", "1a", 0, 0, 0], ["Ru", "2i", 0.0583, 0.6206, 0.3286], ["P", "2i", 0.178, 0.1622, 0.7852], ["P", "2i", 0.2048, 0.7039, 0.8751], ["P", "2i", 0.2729, 0.4271, 0.4511], ["P", "2i", 0.3405, 0.9144, 0.563], ["P", "2i", 0.3914, 0.1679, 0.2315], ["P", "2i", 0.4021, 0.6317, 0.099]]}}, "values": {"volume_Å3_per_atom": 16.16, "density_g_per_cm3": 4.62, "formation_energy_eV_per_atom": -0.507, "band_gap_eV": 2.34, "least_direct_gap_eV": 2.54, "magnetic_order": "none"}, "measured": ["Measured at an unlisted temperature: a = 4.713 Å, b = 7.145 Å, c = 7.519 Å, α = 111.08°, β = 90.35° and γ = 100.48° (Braun and Jeitschko, Zeitschrift für anorganische und allgemeine Chemie 445, 157, 1978; COD 1534314). The relaxed volume is 4.6% larger. In the measured cell, the relaxed fractional coordinates put every atom within 0.04 Å of its measured place."], "notes_on_the_results": {"notes": ["Relaxed RuP₄: space group P-1, 15 atoms in the primitive cell, 16.16 Å³ per atom, 4.62 g/cm³", "Neighbours: Ru1 and Ru2 have 6 P at 2.34 to 2.46 Å [RuP₆ octahedron, angles 79 to 99°]. P1, P2 and P3 have 2 P at 2.17 to 2.26 Å and 2 Ru at 2.34 to 2.46 Å. P4, P5 and P6 have 3 P at 2.17 to 2.32 Å and 1 Ru at 2.38 to 2.44 Å. The shortest Ru–Ru distance is 3.67 Å.", "Formation energy: −0.507 eV per atom, from hcp Ru (space group P6_3/mmc) and black P (space group Cmce; measured enthalpies usually start from red P or else from white P, which lies higher).", "Magnetism: no moments.", "r²SCAN had relaxed the crystal to 15.61 Å³ per atom.", "Band gap (B3LYP): 2.34 eV, indirect, from a point near k = (−0.24, 0.38, 0.24) to a point near k = (−0.18, 0.08, 0.35). At their nearest, the two edges' k-points lie 0.26 Å⁻¹ apart. The least direct gap is 2.54 eV, at a point near k = (−0.22, 0.28, 0.22). On this structure r²SCAN's gap is 1.29 eV, and its least direct gap is 1.48 eV. Here k is in the reciprocal axes of the conventional cell."]}, "run_times": {"this_calculation": ["r²SCAN single point, 3 runs (15 atoms): from 6 s (180 k-points) to 9 s (45 k-points, spin-polarised) on 16 vCPUs, summing to 22 s.", "r²SCAN single point (15 atoms, 36 k-points): 6 s on 4 vCPUs (AMD EPYC).", "r²SCAN relaxation (15 atoms, 45 k-points, 6 steps): 5 s on 16 vCPUs (AMD EPYC).", "B3LYP relaxation (15 atoms, 36 k-points, 6 steps): 76 s on 16 vCPUs (Intel Xeon).", "r²SCAN single point with band energies, 3 runs (15 atoms, 45 k-points): from 4 s (bands at 68 k-points) to 25 s (bands at 60 k-points) on 16 vCPUs, summing to 38 s.", "B3LYP single point with band energies (15 atoms, 72 k-points, bands at 9 k-points): 2.6 min on 16 vCPUs (Intel Xeon).", "Together these used 80 vCPU-minutes."]}}